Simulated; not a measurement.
{"formula": "Pd3Pt2In4", "space_group": "C2/m", "property": "relaxed structure and formation energy", "method": {"name": "r²SCAN", "program": "our DFT code", "known_error": "On alloys and other crystals with few anions or none in our tests, it missed measured formation enthalpies by 0.05 eV per atom and volumes by 1.5% on average. Its competing phases and elements may have used any of our builds. Put on one zero, their energies agreed within 0.13 meV per atom in nine of ten, but about one magnetic run in fifty ended in another state."}, "notes": ["A learned potential took the relaxation's first steps, and DFT finished it. No distortion of lower symmetry was looked for, except any that an order of spins or orbitals brings, so the crystal may be unstable against one.", "The values with spin–orbit coupling rest on a further run, with no atom moved. All the others leave it out. In our tests on six compounds, our DFT code and VASP differed by 0.01 eV per atom on average in the coupling's effect on the formation energy.", "The hull is built from a list of measured and predicted phases of these elements, in the same method. Most of those were relaxed by a learned potential and then loosely by DFT, which in a few left the potential's cell as it was.", "In our tests the cohesive energies of 22 transition metals missed by 0.4 eV per atom on average, and a compound carries its elements' errors in proportion.", "The states at the Fermi level are averaged over about 0.1 eV.", "A label such as Pd1 counts that element's sites, in the structure's order.", "The formation energy is relative to fcc Pd (ferromagnetic in r²SCAN, unlike the real metal; the moments lower that metal by about 10 meV per Pd atom), fcc Pt and tetragonal In.", "Our list of phases has no other structure of this formula, so none was compared."], "structure": {"cell": {"a": 8.712, "b": 4.167, "c": 8.765, "beta": 101.78}, "sites": [["Pd", "2a", 0, 0, 0], ["Pd", "4i", 0.3394, 0, 0.4313], ["Pt", "4i", 0.3286, 0, 0.7912], ["In", "4i", 0.0246, 0, 0.3421], ["In", "4i", 0.3404, 0, 0.1154]], "relaxed_in": "r²SCAN", "before_relaxation": {"source": "a calculated one from the Alexandria database", "space_group": "C2/m", "cell": {"a": 8.85, "b": 4.136, "c": 8.975, "beta": 102.23}, "sites": [["Pd", "2a", 0, 0, 0], ["Pd", "4i", 0.3397, 0, 0.4288], ["Pt", "4i", 0.3302, 0, 0.7929], ["In", "4i", 0.0263, 0, 0.3443], ["In", "4i", 0.3409, 0, 0.1158]]}}, "values": {"formation_energy_eV_per_atom": -0.516, "energy_above_hull_meV_per_atom": 87, "cohesive_energy_eV_per_atom": 4.21, "band_gap_eV": 0.0, "states_at_fermi_level_per_eV_per_atom": 0.28, "unenhanced_sommerfeld_coefficient_mJ_per_K2_per_mol_of_atoms": 0.65, "density_g_per_cm3": 12.46, "volume_Å3_per_atom": 17.31, "magnetic_order": "none", "formation_energy_with_spin_orbit_eV_per_atom": -0.498, "band_gap_with_spin_orbit_eV": 0.0, "states_at_fermi_level_with_spin_orbit_per_eV_per_atom": 0.28, "dimensions_of_bonding": 3, "is_polar": false, "nearest_neighbours_Å": {"Pd–In": 2.69, "Pt–In": 2.77}, "neighbours": {"Pd1": "8 In (4 at 2.81, 2 at 2.93 and 2 at 2.96 Å) and 4 Pt at 2.97 Å [cuboctahedron]", "Pd2": "6 In at 2.69 to 2.95 Å, 3 Pd (1 at 2.81 and 2 at 3.00 Å) and 3 Pt (2 at 3.02 and 1 at 3.18 Å) [cuboctahedron]", "Pt": "7 In at 2.77 to 3.06 Å and 5 Pd (2 at 2.97, 2 at 3.02 and 1 at 3.18 Å) [cuboctahedron]", "In1": "6 Pd at 2.69 to 2.96 Å, 3 Pt (2 at 2.82 and 1 at 3.06 Å) and 3 In (1 at 2.89 and 2 at 3.09 Å) [cuboctahedron]", "In2": "4 Pt (2 at 2.77, 1 at 2.82 and 1 at 2.83 Å), 4 Pd (1 at 2.77, 2 at 2.81 and 1 at 2.93 Å) and 4 In (2 at 3.09 and 2 at 3.10 Å) [cuboctahedron]"}, "lowest_mixture_of_other_formulas": [{"formula": "PtIn", "space_group": "P6_3/mmc", "share_of_atoms": 0.444, "formation_energy_eV_per_atom": -0.626, "structure_is_from": "OQMD"}, {"formula": "Pd13In9", "space_group": "P-3m1", "share_of_atoms": 0.407, "formation_energy_eV_per_atom": -0.588, "structure_is_by_analogy": true}, {"formula": "Pd5In3", "space_group": "Pbam", "share_of_atoms": 0.148, "formation_energy_eV_per_atom": -0.579, "structure_is_from": "the Materials Project"}], "energy_above_that_mixture_meV_per_atom": 87}, "notes_on_the_results": {"notes": ["No lower state came from starting with parallel spins."]}, "run_times": {"relaxation_and_ground_state": ["The learned potential PET-MAD, first guess at the structure, which DFT may not use (9 atoms): 9 s on 4 vCPUs (Intel Xeon).", "Our DFT code, r²SCAN single point, 4 runs (9 atoms): from 12 s (200 k-points, light settings) to 31 s (200 k-points, spin-polarised, light settings) on 4 vCPUs (Intel Xeon), summing to 78 s.", "Our DFT code, r²SCAN single point (9 atoms, 576 k-points): 16 s on 16 vCPUs (Intel Xeon).", "Our DFT code, r²SCAN relaxation, 2 runs (9 atoms): 16 s (288 k-points, 6 steps) and 30 s (576 k-points, 5 steps) on 16 vCPUs (Intel Xeon).", "Our DFT code, r²SCAN single point with band energies (9 atoms, 300 k-points, bands at 368 k-points): 13 s on 16 vCPUs (Intel Xeon).", "Our DFT code, r²SCAN single point with density of states (9 atoms, 144 k-points, 1,152-point k-mesh for the density of states): 21 s on 16 vCPUs (Intel Xeon).", "Our DFT code, r²SCAN+SOC single point with density of states (9 atoms, 144 k-points, 1,152-point k-mesh for the density of states): 51 s on 16 vCPUs (Intel Xeon).", "Together these used 45 vCPU-minutes."]}}